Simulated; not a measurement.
{"formula": "Mg2Si2AsP3", "space_group": "C2", "property": "refractive index and optical absorption", "method": {"name": "r²SCAN by independent particles, moved to HSE06's gap, without excitons, local fields, phonons or spin–orbit coupling", "program": "dft", "known_error": "In our tests on 54 crystals with direct gaps over 1.2 eV, it missed the refractive index measured below the gap by 3% on average, while Abbe numbers were about a quarter too high, and absorption near the edge was often only half the measured."}, "notes": ["The onsets share the error of HSE06's gap. In our tests on 150 semiconductors to which it gave 1 to 4 eV, HSE06 missed the measured gap by 0.3 eV on average, and was up to about 1 eV too narrow in ionic ones.", "The remaining notes are on the crystal's structure and ground state.", "The gap in r²SCAN is typically 20 to 30% too narrow, by our tests."], "caution": "Some of these results are doubtful; see the notes after them.", "values": {"refractive_index_at_long_wavelengths": 2.81, "electronic_permittivity": 7.9, "refractive_index_at_589_nm": 3.08, "refractive_index_at_589_nm_by_polarisation": {"along b": 3.06, "at 5° from c": 3.06, "nearly perpendicular to the bc plane": 3.12}, "birefringence_at_long_wavelengths": 0.028, "birefringence_at_589_nm": 0.06, "abbe_number": null, "onset_of_direct_absorption_at_1_per_μm_eV": 2.74, "onset_above_band_gap_eV": 0.81, "onset_of_direct_absorption_at_10_per_μm_eV": 3.32, "direct_absorption_at_589_nm_per_μm": 0.0052, "efficiency_of_an_ideal_solar_cell_0.5_μm_thick_by_direct_absorption_percent": 5.9}, "structure": {"cell": {"a": 11.772, "b": 5.751, "c": 5.789, "beta": 118.86}, "sites": [["Mg", "4c", 0.129, 0, 0.8723], ["Si", "4c", 0.127, 0.512, 0.3821], ["As", "2a", 0, 0.2939, 0], ["P", "2b", 0, 0.7171, 0.5], ["P", "4c", 0.2502, 0.2594, 0.7063]], "relaxed_in": "r²SCAN", "starting_structure": "a calculated one from the Open Quantum Materials Database"}, "ground_state": {"method": "r²SCAN", "program": "dft", "energy_above_hull_meV_per_atom": 3, "magnetic_order": "none"}, "notes_on_the_results": {"notes": ["Every transition is moved up by 0.35 eV, which makes the least direct gap 1.93 eV, as in HSE06. That is also its band gap.", "The transition across r²SCAN's least direct gap, at Γ, is forbidden or nearly so: its Kane energy 2|p|²/m is under 0.01 eV. The first transition at that point whose mean Kane energy is 1 eV or more lies 1.59 eV higher.", "Direct absorption that is under 1 per μm, but can still matter in a thick piece, begins at the least direct gap of 1.93 eV.", "Some polarisation reaches 1 per μm at 2.68 eV, and at 2.92 eV all of them do, a spread of 0.25 eV.", "Up to 9 eV, the mean ε₂, smoothed, has a peak of 17 at 5.1 eV.", "Light of 589 nm lies above the direct gap, so the index there is the real part of a complex one, which we haven't tested and which can change fast with the wavelength. The mean index rises by 0.2589 from 656 to 486 nm, for an Abbe number of 8.0, which doesn't count, since the crystal absorbs at or near those wavelengths.", "Sunlight (AM1.5G) offers 16.2 mA/cm² above the band gap of 1.93 eV, of which a film 500 nm thick on a mirror, with no reflection at its front, absorbs 4.0. With only the radiative loss of a perfect absorber with that gap, a film's efficiency would be 5.9%."]}, "run_times": {"this_property": ["HSE06 single point with band energies (8 atoms, 60 k-points, bands at 4 k-points): 43 s on 16 vCPUs (AMD EPYC).", "r²SCAN single point with independent-particle optics, 2 runs (8 atoms, 120 k-points): 16 s (1 k-point for the optics, 14 empty bands) and 2.6 min (33 empty bands) on 4 vCPUs (AMD EPYC).", "Together these used 23 vCPU-minutes."]}}